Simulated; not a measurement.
{"formula": "MnAl5", "space_group": "P-62m", "property": "relaxed structure and formation energy", "method": {"name": "r²SCAN", "program": "dft", "known_error": "On magnetic metals in our tests, it missed measured formation enthalpies by 0.08 eV per atom and volumes by 2% on average. Its competing phases and elements may have used one too. Put on one zero, their energies agreed within 0.13 meV per atom in nine of ten, but about one magnetic run in fifty ended in another state."}, "notes": ["A learned potential took the relaxation's first steps, and DFT finished it. No distortion of lower symmetry was looked for, except any that an order of spins or orbitals brings, so the crystal may be unstable against one.", "The hull is built from a list of measured and predicted phases of these elements, in the same method. Most of those were relaxed by a learned potential and then loosely by DFT, which in a few left the potential's cell as it was.", "In our tests the cohesive energies of 22 transition metals missed by 0.4 eV per atom on average, and a compound carries its elements' errors in proportion.", "The states at the Fermi level are averaged over about 0.1 eV.", "A label such as Al1 counts that element's sites, in the structure's order.", "The formation energy is relative to antiferromagnetic δ-Mn (lower in r²SCAN than its usual form) and fcc Al.", "Our list of phases has no other structure of this formula, so none was compared.", "r²SCAN can give a metal moments that are too large, or that the real one lacks, and can choose the wrong order."], "caution": "Some of these results are doubtful; see the notes after them.", "values": {"formation_energy_eV_per_atom": -0.092, "energy_above_hull_meV_per_atom": 62, "cohesive_energy_eV_per_atom": 3.62, "band_gap_eV": 0.0, "states_at_fermi_level_per_eV_per_atom": 0.41, "unenhanced_sommerfeld_coefficient_mJ_per_K2_per_mol_of_atoms": 0.96, "density_g_per_cm3": 3.53, "volume_Å3_per_atom": 14.88, "magnetic_order": "antiferromagnetic", "kind_of_order_is_decided_in_this_method": true, "net_moment_μB_per_formula_unit": 0.0, "dimensions_of_bonding": 3, "is_polar": false, "nearest_neighbours_Å": {"Al–Al": 2.64, "Mn–Al": 2.74}, "neighbours": {"Mn": "12 Al at 2.74 Å [anticuboctahedron]", "Al1": "3 Mn at 2.74 Å and 9 Al (3 at 2.74 and 6 at 2.79 Å) [anticuboctahedron]", "Al2": "10 Al (2 at 2.64, 4 at 2.79 and 4 at 2.80 Å) and 2 Mn at 2.74 Å [anticuboctahedron]"}, "lowest_mixture_of_other_formulas": [{"formula": "Mn3Al10", "space_group": "P6_3/mmc", "share_of_atoms": 0.722, "formation_energy_eV_per_atom": -0.214, "structure_is_from": "the Materials Project"}, {"formula": "Al", "share_of_atoms": 0.278}], "energy_above_that_mixture_meV_per_atom": 62}, "structure": {"cell": {"a": 4.754, "c": 4.561}, "sites": [["Mn", "1a", 0, 0, 0], ["Al", "2c", "1/3", "2/3", 0], ["Al", "3g", 0.3209, 0, 0.5]], "relaxed_in": "r²SCAN", "before_relaxation": {"source": "a calculated one from the Alexandria database", "space_group": "P-62m", "cell": {"a": 4.693, "c": 4.542}, "sites": [["Mn", "1a", 0, 0, 0], ["Al", "2c", "1/3", "2/3", 0], ["Al", "3g", 0.316, 0, 0.5]]}}, "notes_on_the_results": {"notes": ["A non-collinear magnetic order, of which none was calculated, is likely to be lower.", "In its magnetic order, a distortion strains the crystal by up to 0.5% and shifts atoms by up to 0.01 Å, which is averaged out in the structure that is given."]}, "run_times": {"relaxation_and_ground_state": ["The learned potential PET-OMat, first guess at the structure, which DFT may not use (6 atoms): 6 s on 4 vCPUs (Intel Xeon).", "r²SCAN single point, 26 runs: from 5 s (6 atoms, 640 k-points, spin-polarised, light settings) to 41 s (12 atoms, 540 k-points, spin-polarised) on 4 vCPUs, summing to 6.2 min.", "r²SCAN single point, 6 runs (spin-polarised, light settings): from 6 s (12 atoms, 500 k-points) to 56 s (24 atoms, 432 k-points) on 16 vCPUs, summing to 1.9 min.", "r²SCAN relaxation, 7 runs (spin-polarised): from 13 s (6 atoms, 576 k-points, 5 steps) to 35 s (6 atoms, 11×11×11 k-mesh, 5 steps) on 4 vCPUs, summing to 2.8 min.", "r²SCAN relaxation, 3 runs (spin-polarised): from 11 s (12 atoms, 256 k-points, 6 steps) to 64 s (24 atoms, 128 k-points, 6 steps) on 16 vCPUs, summing to 87 s.", "r²SCAN relaxation, 2 runs (12 atoms, spin-polarised, 6 steps): 4 s (256 k-points) and 4 s (216 k-points) on one H100 GPU.", "r²SCAN single point with band energies (12 atoms, 540 k-points, bands at 228 k-points, spin-polarised): 62 s on 4 vCPUs (AMD EPYC 9R45).", "Together these used 95 vCPU-minutes and 8 s of an H100."]}}